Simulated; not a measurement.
{"series": "Capture at the levels of Sb_Si–v_Si in silicon", "what_changes": "the charge", "about": "These values are gathered from the members' own records, and the series may have further members that aren't given here. A pair of members is compared in the methods that have both. The methods disagree on it if two put it in opposite orders, each by more than any stated margin, and it's otherwise too close to tell if one is within that margin. Signs are counted likewise. A percentage is null where the mean size is within the margin. Agreement between methods doesn't show that they're right.", "quantities": [{"quantity": "the level above the valence band, in eV", "methods_and_checks": ["DFT, in supercells of 120 to 224 sites, with the screened hybrid HSE06, r²SCAN with 1/ε∞ of exact exchange (DD-r²SCAN), the middle-range hybrid HISS and plain r²SCAN. Each has its own band edges and its own curves, along the line between the two charges' minima. A small v is a vacancy. HSE06's levels passed their lab check, missing 55 measured ones, mostly in Si, Ge and GaN, by 0.13 eV on average (10% of the gap), while HISS's and r²SCAN's failed it. HSE06's differences within a host missed by 0.14 eV, nearly their own mean size, its only three in oxides were about 0.4 eV too shallow, and no gate oxide or silicon nitride was checked."], "members": [{"member": "(+1/0)", "note": "Its own record has further notes.", "HSE06": 0.2, "DD-r²SCAN": 0.16, "HISS": 0.31, "r²SCAN": 0.03}, {"member": "(0/-1)", "note": "Its own record has further notes. In Sb_Si–v_Si(-1), Sb has left its site.", "HSE06": 0.74, "DD-r²SCAN": 0.82, "HISS": 1.22, "r²SCAN": 0.52}], "agreement": {"margin": 0.03, "all methods": {"on_each_member's_sign": {"agree": 1, "disagree": 0, "too_close_to_tell": 1}, "on_each_pair's_order": {"agree": 1, "disagree": 0}}, "DD-r²SCAN against HSE06": {"on_each_member's_sign": {"agree": 2, "disagree": 0}, "on_each_pair's_order": {"agree": 1, "disagree": 0}, "mean_difference": 0.02, "mean_absolute_difference_as_percent_of_the_mean_size": 12.8, "mean_absolute_difference_in_changes_between_members_as_percent_of_their_mean_size": 22.2}, "HISS against HSE06": {"on_each_member's_sign": {"agree": 2, "disagree": 0}, "on_each_pair's_order": {"agree": 1, "disagree": 0}, "mean_difference": 0.295, "mean_absolute_difference_as_percent_of_the_mean_size": 62.8, "mean_absolute_difference_in_changes_between_members_as_percent_of_their_mean_size": 68.5}, "r²SCAN against HSE06": {"on_each_member's_sign": {"agree": 1, "disagree": 0, "too_close_to_tell": 1}, "on_each_pair's_order": {"agree": 1, "disagree": 0}, "mean_difference": -0.195, "mean_absolute_difference_as_percent_of_the_mean_size": 41.5, "mean_absolute_difference_in_changes_between_members_as_percent_of_their_mean_size": 9.3}}}, {"quantity": "the mean of the two charges' relaxation energies, in eV", "methods_and_checks": ["DFT, in supercells of 120 to 224 sites, with the screened hybrid HSE06, r²SCAN with 1/ε∞ of exact exchange (DD-r²SCAN), the middle-range hybrid HISS and plain r²SCAN. Each has its own band edges and its own curves, along the line between the two charges' minima. A small v is a vacancy. These missed their lab check: 20 in HSE06, mostly in GaN, were too large by 0.17 eV on average (53% of their mean), as an offset and not a factor, though changes within a host were good to 28%."], "members": [{"member": "(+1/0)", "note": "Its own record has further notes.", "HSE06": 0.12, "DD-r²SCAN": 0.1, "HISS": 0.16, "r²SCAN": 0.07}, {"member": "(0/-1)", "note": "Its own record has further notes. In Sb_Si–v_Si(-1), Sb has left its site.", "HSE06": 0.37, "DD-r²SCAN": 0.4, "HISS": 0.54, "r²SCAN": 0.26}], "agreement": {"margin": 0.03, "all methods": {"on_each_member's_sign": {"agree": 2, "disagree": 0}, "on_each_pair's_order": {"agree": 1, "disagree": 0}}, "DD-r²SCAN against HSE06": {"on_each_member's_sign": {"agree": 2, "disagree": 0}, "on_each_pair's_order": {"agree": 1, "disagree": 0}, "mean_difference": 0.005, "mean_absolute_difference_as_percent_of_the_mean_size": 10.2, "mean_absolute_difference_in_changes_between_members_as_percent_of_their_mean_size": 20.0}, "HISS against HSE06": {"on_each_member's_sign": {"agree": 2, "disagree": 0}, "on_each_pair's_order": {"agree": 1, "disagree": 0}, "mean_difference": 0.105, "mean_absolute_difference_as_percent_of_the_mean_size": 42.9, "mean_absolute_difference_in_changes_between_members_as_percent_of_their_mean_size": 52.0}, "r²SCAN against HSE06": {"on_each_member's_sign": {"agree": 2, "disagree": 0}, "on_each_pair's_order": {"agree": 1, "disagree": 0}, "mean_difference": -0.08, "mean_absolute_difference_as_percent_of_the_mean_size": 32.7, "mean_absolute_difference_in_changes_between_members_as_percent_of_their_mean_size": 24.0}}}]}